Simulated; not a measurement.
{"formula": "Zn3P2", "space_group": "P4_2/nmc", "property": "the elastic constants, and the bulk, shear and Young's moduli, in a hybrid", "method": {"name": "small strains in a hybrid, starting from the crystal as relaxed in HSEsol", "program": "dft", "run_in": "HSEsol", "as_run": ["The DFT code strained the relaxed crystal in HSEsol. Its stresses are corrected for a coarse k-mesh by runs of r²SCAN."], "in_general": "The crystal is strained slightly along each independent direction, in the hybrid that relaxed it and its own magnetic order. Each cell's atoms are relaxed on a coarse k-mesh, and r²SCAN's change of stress on a fine one corrects for that, except in a magnetic or correlated insulator, or where a strain nearly closes r²SCAN's gap. The moduli are Hill's means at 0 K. The DFT code relaxes the crystal and each strained cell's atoms, and gives the stresses. Our own scripts combine them and fit the constants."}, "notes": ["The DFT code strained the relaxed crystal in HSEsol. Its stresses are corrected for a coarse k-mesh by runs of r²SCAN."], "caution": "Some of these results are doubtful; see the notes after them.", "values": {"bulk_modulus_in_GPa": null, "shear_modulus_in_GPa": null, "Young's_modulus_in_GPa": null}, "structure": {"origin_choice": 2, "cell": {"a": 8.005, "c": 11.275}, "sites": [["Zn", "8g", 0.25, 0.0309, 0.1335], ["Zn", "8g", 0.25, 0.5029, 0.3951], ["Zn", "8g", 0.25, 0.5314, 0.8577], ["P", "4c", 0.75, 0.25, 0.0023], ["P", "4d", 0.25, 0.25, 0.4946], ["P", "8f", 0.0039, 0.9961, 0.25]], "relaxed_in": "HSEsol", "starting_structure": "a measured one from the Crystallography Open Database"}, "notes_on_the_results": {"notes": ["Stiffness: a strain of about 1% moves atoms by up to 0.24 Å, too far for the stresses to be taken as linear in it, so there are no reliable elastic constants. The crystal is very soft along that motion, or unstable.", "A linear fit to the stresses all the same gives, in GPa, C₁₁ = 141, C₁₂ = 32.0, C₁₃ = 53.6, C₃₃ = 118, C₄₄ = 39.1, C₆₆ = 31.9 (atoms relaxed under strains of about 1%, x along a and y in the plane of a and b). Hill's mean of those gives a bulk modulus of 75.3 GPa and a shear modulus of 38.6 GPa. These numbers may be far off, and don't count as results."]}, "run_times": {"this_calculation": ["r²SCAN relaxation in a fixed cell for the elastic constants, 5 runs (40 atoms, 72 k-points): from 89 s (6 steps) to 5.7 min (7 steps) on 16 vCPUs, summing to 16 min.", "HSEsol relaxation in a fixed cell for the elastic constants, 4 runs (40 atoms, 4 k-points): from 5.1 min (6 steps) to 14 min (9 steps) on 16 vCPUs (AMD EPYC), summing to 38 min.", "r²SCAN single point for the elastic constants, 4 runs (40 atoms, 4 k-points): 19 to 32 s each on 4 vCPUs, summing to 92 s.", "r²SCAN single point for the elastic constants, 4 runs (40 atoms, 72 k-points): 24 to 33 s each on 16 vCPUs (AMD EPYC), summing to 1.9 min.", "Together these used 15 vCPU-hours."]}}